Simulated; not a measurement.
{"formula": "Ca2Ir4Ga3Ge", "space_group": "P-4m2", "property": "Bader charges", "method": {"name": "r²SCAN, with Bader's analysis of the density", "program": "our DFT code", "known_error": "In our tests on over 100 crystals, our DFT code's and VASP's mean charges of an element differed by 0.01 e in the median, and by about 0.3 e at most, in perchlorates, where our DFT code's match a calculation with all the electrons."}, "notes": ["Sites are numbered by element in the order of the structure's list, and are given only where an element's atoms differ by 0.05 e or more.", "A Bader charge is not an oxidation state: in a salt it's usually smaller, and in an alloy it also counts how the atoms share the space.", "Our own script averages the atoms' charges, and gives any maximum of the density on a bond between two like atoms of a non-metal or metalloid to those atoms.", "Electrons between the atoms, as in an electride, count as an atom's unless the density has a maximum there.", "The values leave out spin–orbit coupling."], "structure": {"cell": {"a": 4.286, "c": 9.918}, "sites": [["Ca", "2g", 0, 0.5, 0.2355], ["Ir", "1a", 0, 0, 0], ["Ir", "1b", 0.5, 0.5, 0], ["Ir", "2g", 0, 0.5, 0.6242], ["Ga", "1c", 0.5, 0.5, 0.5], ["Ga", "2g", 0, 0.5, 0.8739], ["Ge", "1d", 0, 0, 0.5]], "relaxed_in": "r²SCAN", "starting_structure": "a calculated one from the Alexandria database"}, "values": {"mean_charges_e": {"Ca": 1.46, "Ir": -1.21, "Ga": 0.51, "Ge": 0.39}, "charges_of_unlike_sites_e": {"Ir1": -1.04, "Ir2": -1.04, "Ir3": -1.38, "Ga1": 0.58, "Ga2": 0.47}, "mean_basin_volumes_Å3": {"Ca": 13.3, "Ir": 24.7, "Ga": 13.7, "Ge": 15.9}}, "ground_state": {"method": "r²SCAN", "program": "our DFT code", "energy_above_hull_meV_per_atom": 45, "magnetic_order": "none"}, "run_times": {"this_property": ["Our DFT code, r²SCAN single point with Bader charges (10 atoms, 486 k-points): 50 s on 4 vCPUs (AMD EPYC)."]}}